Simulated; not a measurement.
{"formula": "Sc3HfZr2", "space_group": "Pmmn", "property": "plasma frequency and Fermi velocity", "method": {"name": "r²SCAN", "program": "The DFT code and BoltzTraP2 26.3.1", "known_error": "In our tests on 28 metals, its plasma frequencies missed the measured ones by 13% in the median and were mostly too high, most of all in the magnets Fe and FeSn, at 1.7 and 2.6 times the measured."}, "notes": ["BoltzTraP2 interpolated the bands from 2205 irreducible k-points. The sums over the Fermi surface are at 300 K, without spin–orbit coupling. The plasma frequency is Drude's, unscreened. All electrons are taken to have one mean free path λ, which isn't calculated. Correlations that make electrons heavier are left out."], "structure": {"origin_choice": 2, "cell": {"a": 4.496, "b": 9.736, "c": 6.532}, "sites": [["Sc", "2a", 0.25, 0.25, 0.1338], ["Sc", "4e", 0.25, 0.5846, 0.1366], ["Hf", "2a", 0.25, 0.25, 0.6129], ["Zr", "4e", 0.25, 0.5834, 0.6127]], "relaxed_in": "r²SCAN", "starting_structure": "a calculated one from the Alexandria database"}, "values": {"plasma_frequency_eV": 2.88, "rms_fermi_velocity_1e5_m_per_s": 2.47, "resistivity_times_mean_free_path_1e-16_ohm_m2": 15.9, "lowest_plasma_frequency_eV": 2.42, "highest_plasma_frequency_eV": 3.38, "resistivity_times_mean_free_path_along_best_axis_1e-16_ohm_m2": 12.0, "resistivity_times_mean_free_path_along_worst_axis_1e-16_ohm_m2": 20.5}, "ground_state": {"method": "r²SCAN", "program": "dft", "energy_above_hull_meV_per_atom": 82, "magnetic_order": "none"}, "notes_on_the_results": {"notes": ["The plasma frequency is 3.38 eV along b, 2.75 along a and 2.42 along c, with a root mean square of 2.88. On their own k-mesh, these sums have 1.24 states per eV and atom at the Fermi level.", "The resistivity times λ is 12.0 × 10⁻¹⁶ Ω m² along b, 17.7 along a and 20.5 along c, with a harmonic mean of 15.9."]}, "run_times": {"this_property": ["r²SCAN single point with band energies, 10 runs (12 atoms, 168 k-points): from 10 s (bands at 60 k-points) to 71 s (bands at 320 k-points) on 16 vCPUs, summing to 5.2 min.", "BoltzTraP2, band interpolation and Boltzmann transport, 5 runs (12 atoms): from 3 s (18 bands, 60 irreducible k-points) to 29 s (19 bands, 2,205 irreducible k-points) on 4 vCPUs, summing to 47 s.", "Together these used 87 vCPU-minutes."]}}